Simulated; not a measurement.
{"property": "migration barrier of a dopant or an impurity", "host": "InGaAs2", "host_structure": "ordered zinc-blende", "guest": "O", "defect": "interstitial O", "charge": 0, "unpaired_electrons": 0, "choice_of_charge": "A rough first look in r²SCAN tried the charges +2, 0 and −2, and set aside +2, for which it had no lowest form that held its carriers. This one was taken as the lowest of the rest over part of the gap. It needn't be the stable one at a given Fermi level.", "definition": "The highest point of the lowest path that was found on which the guest can travel without end in at least one direction, counted from the defect's lowest form (a form is a relaxed local minimum), at a fixed charge and spin. As for diffusion in equilibrium, the path needn't pass through that form, though a guest that starts there has to get out of it first. The guest may take a host atom's site while that atom stays beside it (within 3.3 Å for the lowest form, unless the path has a lower one, and about 4.7 Å on the way, or 0.3 Å more in the larger cell). It leaves out the energy to form the defect, and any trapping at others.", "method": "Plane-wave PAW DFT in our DFT code, on the host's r²SCAN lattice, with the supercell fixed and all atoms free. Forms were relaxed from many starts and joined by climbing-image elastic bands, in r²SCAN at 420 eV, in 64 sites with 2×2×2 k-points. The search then went on from its low forms and hops in 144 sites with one mean-value k-point. In all it took 107 relaxations and 102 bands in r²SCAN. r²SCAN's barrier is from single points on the deciding structures, at 520 eV with 2×2×2 k-points. HSE06's adds to each of those the change from r²SCAN to HSE06 in the 64-site cell, where both relaxed the forms and the bands. HSE06 had no search of its own. The barrier has no spin polarisation. Single points at 420 eV, with the searches' k-points, then tested the lowest form and the highest saddle against r²SCAN's triplet and, if that lay under 2.5 eV above, against a start with opposite spins. Warnings about magnetism can come from those. There is no zero-point, thermal, spin–orbit or added dispersion term.", "known_errors": "Against measured barriers of interstitials, r²SCAN missed 13 in covalent semiconductors, mostly silicon, by 0.11 eV on average (at worst 0.75 too low); 5 of H, Li and He in TiO₂, SnO₂ and In₂O₃ by 0.42 eV on average (at worst 1.15 too low); and 10 loosely measured ones, most in nitrides, by 0.43 eV on average (at worst 1.15 too low). HSE06 did about as well. None was of a halogen or in HfO₂, ZrO₂ or Al₂O₃, and a measured barrier can include trapping or be along a harder direction. The search can miss a lower form or path. A second one, with other random starts and twice the effort, moved 3 of 97 barriers by over 0.1 eV. VASP, on the same structures, came within 0.02 eV of 18 r²SCAN barriers of closed-shell defects in hosts with a gap, on average, and 0.11 at worst.", "migration_barrier_eV": {"r2SCAN": 1.51, "HSE06": 1.66}, "r2SCAN_barrier_is_for_travel": "within the (0 0 1) plane", "directions": {"about": "These are r²SCAN's as relaxed, and those by extent count from form A. Directions and planes are in the conventional cell, and stand for their equivalents, which together may span more dimensions than one path does. All but the lowest had a lighter search, and so are upper bounds.", "r2SCAN_barriers_by_extent_of_travel_eV": {"within the (0 0 1) plane": 1.5, "in all three dimensions": 2.14}}, "path": {"about": "Structures and energies here are r²SCAN's as relaxed, before the final single points, and energies count from form A. A letter stands for all of a form's copies by symmetry, and a hop may be taken either way. Up to five of the lowest forms are listed, with those on the path. Other atoms than those named may lie well off their sites.", "forms": {"A": {"r2SCAN_energy_eV": 0.0, "is": "O between the sites. Nearest to the guest are 1 As at 1.77 Å and 1 Ga at 1.82 Å."}, "B": {"r2SCAN_energy_eV": 0.02, "is": "O between the sites. Nearest to the guest are 1 As at 1.76 Å and 1 Ga at 1.82 Å."}, "C": {"r2SCAN_energy_eV": 0.03, "is": "O between the sites. Nearest to the guest are 1 As at 1.75 Å and 1 Ga at 1.82 Å."}, "D": {"r2SCAN_energy_eV": 0.47, "is": "O between the sites. Nearest to the guest are 1 As at 1.77 Å and 1 In at 2.04 Å."}, "E": {"r2SCAN_energy_eV": 0.48, "is": "O between the sites. Nearest to the guest are 1 As at 1.74 Å and 1 In at 2.04 Å."}, "F": {"r2SCAN_energy_eV": 0.49, "is": "O between the sites. Nearest to the guest are 1 As at 1.74 Å and 1 In at 2.03 Å."}}, "hops": [{"hop": 1, "between": ["A", "F"], "largest_moves": "O by 1.9 Å", "r2SCAN_energies_along_it_eV": [0.0, 0.0, 0.29, 0.9, 0.76, 0.48, 0.49]}, {"hop": 2, "between": ["A", "B"], "largest_moves": "O by 1.0 Å", "r2SCAN_energies_along_it_eV": [0.0, 0.0, 0.01, 0.01, 0.02, 0.02]}, {"hop": 3, "between": ["B", "B"], "largest_moves": "O by 1.5 Å", "r2SCAN_energies_along_it_eV": [0.02, 0.34, 1.5, 0.76, 0.1, 0.02], "is_the_highest": true}], "a_sequence_of_hops_that_repeats": [1, 1, 2, 3, 2], "at_the_highest_saddle": "Nearest to the guest are 1 Ga at 1.81 Å and 2 As at 2.15 to 2.16 Å."}, "r2SCAN_as_relaxed_by_sites_in_the_supercell_eV": {"64": 1.52, "144": 1.5, "64, for the larger cell's form and saddle": 1.52}, "structures": {"about": "The cells are the host's r²SCAN ones. The atoms are those within 4.5 Å of the guest, in Å from it, as r²SCAN relaxed them. The saddle needn't lie beside the lowest form.", "space_group": "P-4m2 (115)", "conventional_cell_ang": [[4.153, 0.0, 0.0], [0.0, 4.153, 0.0], [0.0, 0.0, 5.924]], "supercell_ang": [[12.458, 0.0, 11.847], [0.0, 12.458, 11.847], [0.0, -12.458, 11.847]], "lowest_form": ["O 0.00 0.00 0.00", "As 0.07 -1.72 0.41", "Ga 0.07 1.11 -1.44", "As 0.07 3.07 0.02", "In -2.12 -1.42 1.80", "In 2.26 -1.41 1.79", "As -2.02 0.82 -2.72", "As 2.16 0.81 -2.70", "Ga 0.07 -3.46 -1.34", "In -1.98 2.84 1.62", "As -1.99 0.76 3.23", "In 2.13 2.85 1.62", "As 2.14 0.77 3.23", "As -4.06 -1.29 0.06", "Ga -4.06 0.80 -1.31", "As 4.22 -1.29 0.06", "Ga 4.21 0.80 -1.30"], "highest_saddle": ["O 0.00 0.00 0.00", "Ga -1.28 1.28 0.00", "As -0.94 -1.30 1.43", "As 1.31 0.94 -1.44", "In 1.19 -1.13 -2.98", "In 1.13 -1.19 2.99", "Ga -0.95 -3.29 0.04", "Ga 3.30 0.95 -0.04", "As -3.19 0.99 -1.42", "As -0.99 3.19 1.42", "As 1.12 -3.19 -1.35", "As 3.19 -1.12 1.35", "In -2.99 -1.15 -2.94", "In 1.16 2.99 2.94", "In -3.05 -1.15 2.98", "In 1.15 3.06 -2.98"]}, "warnings_in_any_run_including_those_set_aside": {"cutoff_below_recommended": "The cutoff of 420 eV is below the recommended 500 eV.", "lost_moment": "An atom or the cell lost its initial magnetic moment.", "barrier_in_doubt": "The path is highest at an end point, so it has no barrier, to the accuracy of force_tolerance.", "neb_end_point": "The last end point has a residual force of 0.0587 eV/Å, so the barrier from this end point is underestimated."}, "run_times": ["a first look at one charge, with several r²SCAN relaxations side by side, in our DFT code (65 atoms): 1,185 s on 16 vCPUs (AMD EPYC).", "a stretch of the search, which is many r²SCAN relaxations and elastic bands, in our DFT code, 10 runs (65 to 145 atoms): 4,011 to 6,449 s each on 16 vCPUs (AMD EPYC).", "r²SCAN single point, in our DFT code, 2 runs (65 atoms): 61 to 62 s each on 16 vCPUs (AMD EPYC).", "r²SCAN single point, at the higher cutoff and on the finer mesh, in our DFT code, 3 runs (145 atoms): 228 to 272 s each on 16 vCPUs (AMD EPYC).", "relaxations in r²SCAN and then in HSE06, in our DFT code, 2 runs (65 atoms): 422 to 459 s each on 16 vCPUs (AMD EPYC).", "elastic bands in r²SCAN and then in HSE06, with their ends' relaxations, in our DFT code (65 atoms): 2,439 s on 16 vCPUs (AMD EPYC).", "HSE06 single point, in our DFT code (65 atoms): 320 s on 16 vCPUs (AMD EPYC).", "r²SCAN single points that test a closed shell against spin-polarised states, in our DFT code (145 atoms): 550 s on 16 vCPUs (AMD EPYC).", "r²SCAN and HSE06 single points that test a closed shell against spin-polarised states, in our DFT code, 2 runs (65 atoms): 2,034 to 2,179 s each on 16 vCPUs (AMD EPYC)."]}